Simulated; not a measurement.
{"formula": "BeP2", "space_group": "P4_12_12", "property": "band gap", "method": {"name": "HSE06, without phonons or spin–orbit coupling, but for the values that name the coupling", "program": "dft", "known_error": "In our tests on 150 semiconductors to which it gave 1 to 4 eV, HSE06 missed the measured gap by 0.3 eV on average, and was up to about 1 eV too narrow in ionic ones."}, "structure": {"cell": {"a": 4.798, "c": 17.114}, "sites": [["Be", "8b", 0.1467, 0.343, 0.303], ["P", "8b", 0.0083, 0.9827, 0.6257], ["P", "8b", 0.1696, 0.6798, 0.0525]], "relaxed_in": "r²SCAN", "starting_structure": "a guess, made by putting other elements into another crystal's structure, and relaxing or resizing it with learned potentials"}, "values": {"band_gap_eV": 2.1, "gap_type": "indirect", "valence_top_at": "M", "conduction_bottom_at": "Γ", "least_direct_gap_eV": 2.18, "least_direct_gap_at": "Γ", "band_gap_with_spin_orbit_eV": 2.1}, "ground_state": {"method": "r²SCAN", "program": "dft", "energy_above_hull_meV_per_atom": 22, "band_gap_eV": 1.54, "magnetic_order": "none"}, "notes_on_the_results": {"notes": ["Spin–orbit coupling doesn't change the gap in r²SCAN on this structure, and so is taken not to change HSE06's.", "The remaining notes are on the crystal's structure and ground state.", "The crystal lies 22 meV per atom above another structure of this formula, one from the Materials Project in space group C2/c."]}, "run_times": {"this_property": ["HSE06 single point with band energies (24 atoms, 36 k-points, bands at 3 k-points): 25 s on 16 vCPUs (AMD EPYC).", "r²SCAN+SOC single point with band energies (24 atoms, 32 k-points, with a search for the band edges over many further k-points): 62 s on 16 vCPUs (AMD EPYC).", "Together these used 23 vCPU-minutes.", "Of these, the runs added for a study of the band edges with spin–orbit coupling (methods run: r²SCAN+SOC) used 17 vCPU-minutes.", "A calculation may also rest on runs that weren't added for it."]}}